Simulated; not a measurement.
{"formula": "Ni12AlB5", "space_group": "Immm", "property": "electric field gradients and quadrupole couplings", "method": {"name": "r²SCAN", "program": "our DFT code", "known_error": "In our tests on 74 crystals, 83 quadrupole couplings of various elements lay typically 10% from the measured ones, and within 25% four times in five, though small ones can be far off."}, "notes": ["The gradients are for atoms at rest. Vzz is the tensor's principal value of largest size. A coupling is the size of eQVzz/h, for the isotope's tabulated quadrupole moment Q (Stone, IAEA, INDC(NDS)-0833, 2021). A site's number counts its element's sites in the structure's order."], "caution": "Some of these results are doubtful; see the notes after them.", "values": {"sites": {"Ni1": {"Vzz_1e21_V_per_m2": 3.59, "asymmetry": 0.53, "isotope": "61Ni", "quadrupole_coupling_size_MHz": 14.1, "highest_NQR_line_MHz": 7.36}, "Ni2": {"Vzz_1e21_V_per_m2": -3.98, "asymmetry": 0.94, "isotope": "61Ni", "quadrupole_coupling_size_MHz": 15.6, "highest_NQR_line_MHz": 8.86}, "Ni3": {"Vzz_1e21_V_per_m2": 3.46, "asymmetry": 0.97, "isotope": "61Ni", "quadrupole_coupling_size_MHz": 13.5, "highest_NQR_line_MHz": 7.76}, "Al": {"Vzz_1e21_V_per_m2": -1.28, "asymmetry": 0.58, "Vzz_axis": "along c", "isotope": "27Al", "quadrupole_coupling_size_MHz": 4.53, "highest_NQR_line_MHz": 1.28}, "B1": {"Vzz_1e21_V_per_m2": -0.86, "asymmetry": 0.23, "isotope": "11B", "quadrupole_coupling_size_MHz": 0.848, "highest_NQR_line_MHz": 0.428}, "B2": {"Vzz_1e21_V_per_m2": 0.82, "asymmetry": 0.78, "isotope": "11B", "quadrupole_coupling_size_MHz": 0.803, "highest_NQR_line_MHz": 0.441}, "B3": {"Vzz_1e21_V_per_m2": 0.55, "asymmetry": 0.19, "isotope": "11B", "quadrupole_coupling_size_MHz": 0.545, "highest_NQR_line_MHz": 0.274}}}, "structure": {"cell": {"a": 6.622, "b": 6.647, "c": 7.477}, "sites": [["Ni", "8l", 0, 0.186, 0.2741], ["Ni", "8m", 0.3118, 0, 0.1759], ["Ni", "8n", 0.2148, 0.3161, 0], ["Al", "2a", 0, 0, 0], ["B", "2c", 0.5, 0.5, 0], ["B", "4h", 0, 0.3496, 0.5], ["B", "4j", 0.5, 0, 0.3811]], "relaxed_in": "r²SCAN", "starting_structure": "a calculated one from the Alexandria database"}, "ground_state": {"method": "r²SCAN", "program": "our DFT code", "energy_above_hull_meV_per_atom": 52, "magnetic_order": "none"}, "notes_on_the_results": {"notes": ["By Löwdin's projections, Al's p orbital along the axis of Vzz holds 0.92 electrons, and the two across it 0.87 each on average. These counts move charge from anions to cations, so they compare only between sites with like neighbours, and to about 0.03 electron. In our tests an imbalance of under 0.2 electron followed the gradient poorly.", "The gradient at Ni1, Ni2 and Ni3 is less sure than the known error says. In our repeats of gradients over 0.3 × 10²¹ V/m² that passed our other checks, our DFT code's and VASP's sizes differed by over a quarter at 17 of 48 sites of Ni and 12 of 44 of Ir, against 4% of all others.", "At Ni1, Ni2, Ni3, B1, B2 and B3, a coarser mesh of k-points may change the gradient by up to a quarter, or by 0.04 × 10²¹ V/m² where it is small.", "Where the asymmetry is near 1, Vzz's sign and axis say little."]}, "run_times": {"this_property": ["Our DFT code, r²SCAN single point with electric field gradients, 2 runs (18 atoms): 19 s (576 k-points) and 32 s (11×11×11 k-mesh) on 16 vCPUs (AMD EPYC).", "Our DFT code, r²SCAN single point (18 atoms, 576 k-points): 24 s on 16 vCPUs (AMD EPYC).", "Together these used 20 vCPU-minutes."]}}